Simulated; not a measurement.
{"material": "amorphous SiO₂/largely crystalline HfO₂ with an oxide layer of 75% Th and 25% Ge", "family": "dipole layers between amorphous silica and largely crystalline hafnia", "design": {"dopant": "Ge", "codopant": "Th", "share": 75}, "added_cations_1e14_per_cm2": {"Ge": 1.81, "Th": 5.44}, "method": "Learned potentials made this structure. NEP89 quenched the two films, and PET-MAD relaxed them, and then, with every mass set to 25 u, melted the middle of the stack at 5000 K, held it at 3200 K for 4.5 ps, cooled it to 1400 K in 9 ps and then to 100 K, and relaxed it. r²SCAN at 500 eV (PAW, Γ point, dipole correction) then relaxed it for up to 12 steps, towards 0.12 eV/Å. Atoms tagged 0 stayed where the potentials put them, and those tagged 2 moved as one body. The undoped stacks' and crystalline oxides' values were calculated beforehand in the DFT code, with the same PAW files. A threshold shift is the vacuum step of a blank, which is the same stack with a layer of HfO₂, less this stack's.", "check_against_measurements": "This method missed its check: for six elements, differences between mean shifts were 0.32 V off, where 0.25 was allowed and predicting no change gives 0.44. That supports a large change's direction, and not its size. The other quantities are unchecked. No measured shift was compared for Ge. No measured shift was compared for Th.", "limits": "There is no silicon channel, gate metal or fixed charge, and the layer was put at the interface by hand. The potentials have no explicit long-range electrostatics. PET-MAD's energies favour large dipoles more than r²SCAN's do, so it probably exaggerates differences between layers. The slab's free faces can set its gap. The melt's height is fixed by an assumed volume for each oxide, which the added thickness mostly repeats.", "note": "This is one small glass. Its step scatters from glass to glass by 0.6 to 1.2 V, depending on the layer, so only the mean of many is a prediction. A state's shares are as the DFT code divides it among the atoms, and another division would give other shares.", "zero_of_the_shifts": "The blank only adds HfO₂ to HfO₂, which should shift nothing, yet its vacuum step lies 0.26 ± 0.05 V from that of the stack with no layer, for an unknown cause. So the zero of these shifts is unsure by about that much, and those from the blank were mostly more negative than the measured ones.", "threshold_shift_of_all_cells_V": {"mean": -0.305, "standard_error": 0.062, "cells": 126, "mean_from_the_stack_with_no_layer": -0.036}, "r2SCAN": {"vacuum_step_hafnia_less_silica_eV": -0.729, "slab_gap_eV": 4.22, "highest_filled_state_shares": {"O": 0.94, "Si": 0.01, "Hf": 0.05, "Th": 0.01, "Ge": 0.0}, "lowest_empty_state_shares": {"O": 0.5, "Si": 0.06, "Hf": 0.03, "Th": 0.32, "Ge": 0.09}, "threshold_shift_V": -0.667, "largest_force_left_eV_per_angstrom": 0.102, "dopants": {"Ge": {"effective_coordination_number": 3.92, "oxygen_bond_angstrom": 1.749, "share_of_its_oxygens_on_Si": 0.5, "share_of_its_oxygens_on_Hf": 0.25}, "Th": {"effective_coordination_number": 5.83, "oxygen_bond_angstrom": 2.328, "share_of_its_oxygens_on_Si": 0.37, "share_of_its_oxygens_on_Hf": 0.57}}, "Si_O_Si_bridges": 41, "oxygens_on_one_Si": 14, "O_O_bonds": 0}, "structure_from_the_learned_potentials": {"cell_angstrom": [10.5, 10.5, 29.0], "elements": "O O Si O Si O O O O O Si Si O O O O O O O Si O O Si O O O O O Si O O O O Si O Si O Si O O Si O O O Si O O O Si O Si Si Si Si Si O O O O O O O O O Si Si Si Si O Si O Si O O O Hf O O O O O O O Hf Hf O O O O O Hf Hf O O O O O O Hf Hf O O Hf O Hf O O Hf Hf O Hf Hf O O Hf O Hf O O Hf O O O O O O Hf O Hf O O Hf O O O Hf O Hf Hf O O Hf Hf O Th Th Ge Th O O O Th O O O Th O Ge O O O O O O O O Th O", "tags": "111011001000011111000100110010101011101010011011010000000011000001111111212212121112222111212211112111111221122112221222212122221122111211222112111111111111111111111111", "positions_angstrom": [[0.486, 3.222, 11.789], [10.285, 4.177, 9.272], [1.169, 0.645, 8.991], [2.556, 7.418, 8.513], [1.492, 1.91, 11.719], [2.257, 6.61, 14.428], [2.048, 0.667, 7.686], [3.734, 3.728, 5.753], [1.354, 9.658, 9.587], [0.396, 8.59, 7.469], [4.088, 7.032, 8.163], [5.14, 9.681, 6.634], [4.251, 5.845, 7.076], [2.864, 2.301, 12.444], [5.871, 2.752, 16.883], [0.809, 3.962, 15.595], [0.403, 7.365, 9.988], [6.07, 0.318, 11.497], [7.866, 5.01, 7.364], [4.957, 4.532, 6.437], [5.914, 10.472, 7.836], [8.104, 10.495, 9.315], [1.022, 4.642, 8.327], [4.654, 8.32, 7.373], [7.798, 1.326, 13.193], [6.219, 8.776, 9.84], [7.579, 8.41, 7.665], [7.849, 2.363, 8.103], [0.617, 9.87, 13.442], [9.134, 9.117, 5.592], [0.881, 0.68, 12.494], [1.551, 3.405, 7.415], [7.002, 4.324, 9.716], [1.189, 8.236, 8.817], [4.108, 9.179, 15.885], [0.818, 7.22, 11.605], [4.681, 8.614, 12.036], [7.139, 3.821, 8.183], [4.079, 4.742, 11.508], [9.204, 5.132, 5.221], [3.216, 5.736, 10.481], [6.347, 9.361, 5.559], [3.873, 10.435, 5.961], [2.216, 4.975, 9.43], [8.668, 0.983, 14.55], [7.524, 7.031, 5.478], [7.438, 4.301, 13.699], [10.216, 1.086, 8.44], [2.306, 0.413, 6.103], [1.686, 1.66, 10.137], [7.704, 5.474, 5.815], [7.001, 9.549, 8.659], [0.225, 5.644, 5.608], [2.143, 3.384, 5.873], [7.676, 8.526, 6.039], [5.615, 3.677, 7.654], [6.231, 4.824, 5.409], [2.024, 1.841, 5.37], [4.491, 6.403, 9.64], [9.017, 2.177, 10.447], [0.423, 7.21, 5.152], [0.58, 5.734, 7.202], [1.295, 9.807, 5.437], [1.266, 4.502, 5.044], [0.193, 8.676, 5.877], [6.018, 9.194, 11.396], [9.792, 3.575, 10.682], [8.767, 1.425, 9.04], [8.853, 4.531, 11.549], [7.173, 8.033, 13.676], [5.71, 2.827, 12.135], [6.26, 1.343, 12.723], [9.235, 7.006, 22.122], [3.958, 5.572, 20.258], [7.485, 9.758, 23.895], [5.738, 8.469, 23.515], [4.016, 0.03, 20.278], [2.24, 4.486, 21.932], [4.685, 6.278, 15.708], [3.989, 2.076, 23.954], [7.276, 7.242, 16.644], [5.768, 0.402, 17.984], [3.763, 1.128, 16.129], [9.242, 3.227, 23.52], [0.487, 0.642, 22.421], [5.743, 4.477, 21.935], [0.491, 2.076, 23.948], [9.464, 2.353, 14.883], [2.529, 0.809, 18.317], [0.774, 0.874, 16.283], [9.236, 8.47, 23.514], [7.446, 1.792, 17.945], [3.982, 9.76, 23.889], [7.486, 7.318, 23.942], [6.275, 6.655, 13.521], [1.99, 8.825, 18.007], [8.848, 5.455, 15.612], [7.616, 0.695, 15.797], [7.487, 5.886, 22.415], [5.53, 0.14, 15.69], [0.644, 3.386, 18.681], [6.037, 5.267, 18.07], [4.112, 2.007, 17.95], [7.884, 8.759, 19.226], [2.072, 9.962, 19.744], [3.984, 7.32, 23.941], [3.987, 4.515, 23.887], [2.307, 10.177, 16.47], [0.517, 7.219, 18.492], [0.483, 9.761, 23.886], [3.986, 5.889, 22.415], [7.066, 7.006, 18.668], [7.453, 0.51, 20.306], [7.491, 2.074, 23.956], [3.988, 0.642, 22.427], [0.489, 4.516, 23.883], [0.039, 2.556, 16.845], [5.741, 9.728, 21.937], [2.238, 7.008, 22.117], [5.742, 3.224, 23.522], [2.24, 1.756, 22.133], [4.133, 3.012, 19.753], [5.737, 7.002, 22.125], [5.412, 7.997, 19.158], [2.235, 9.732, 21.931], [9.239, 4.481, 21.932], [2.24, 3.228, 23.518], [5.74, 1.753, 22.14], [5.62, 4.378, 19.86], [7.154, 3.031, 19.508], [9.238, 1.756, 22.136], [7.489, 0.639, 22.428], [0.538, 0.619, 20.331], [7.328, 5.705, 20.301], [5.282, 1.098, 13.961], [2.236, 8.472, 23.511], [6.248, 9.077, 14.488], [5.838, 9.768, 19.781], [0.486, 5.891, 22.41], [7.492, 4.514, 23.89], [9.231, 9.731, 21.935], [2.352, 4.519, 19.515], [9.268, 10.102, 19.792], [0.488, 7.32, 23.937], [9.796, 4.485, 13.842], [9.228, 4.31, 19.54], [8.896, 7.185, 15.956], [6.415, 4.889, 15.771], [8.634, 7.767, 14.3], [1.843, 9.578, 14.469], [7.348, 8.538, 12.129], [3.944, 7.886, 14.058], [10.342, 7.803, 16.64], [0.643, 5.658, 20.2], [3.075, 3.662, 17.615], [2.72, 5.171, 15.966], [9.691, 10.264, 14.156], [4.115, 3.41, 12.766], [9.168, 6.269, 18.456], [0.283, 8.643, 19.845], [0.11, 6.087, 12.475], [8.686, 3.301, 17.363], [2.429, 6.783, 11.436], [4.309, 4.087, 14.307], [2.043, 5.967, 18.081], [0.622, 8.637, 12.373], [6.696, 5.056, 11.737], [9.215, 0.866, 18.232]]}, "structure_after_r2SCAN": {"cell_angstrom": [10.5, 10.5, 29.0], "elements": "O O Si O Si O O O O O Si Si O O O O O O O Si O O Si O O O O O Si O O O O Si O Si O Si O O Si O O O Si O O O Si O Si Si Si Si Si O O O O O O O O O Si Si Si Si O Si O Si O O O Hf O O O O O O O Hf Hf O O O O O Hf Hf O O O O O O Hf Hf O O Hf O Hf O O Hf Hf O Hf Hf O O Hf O Hf O O Hf O O O O O O Hf O Hf O O Hf O O O Hf O Hf Hf O O Hf Hf O Th Th Ge Th O O O Th O O O Th O Ge O O O O O O O O Th O", "tags": "111011001000011111000100110010101011101010011011010000000011000001111111212212121112222111212211112111111221122112221222212122221122111211222112111111111111111111111111", "positions_angstrom": [[0.517, 3.263, 11.745], [10.272, 4.18, 9.246], [1.172, 0.644, 8.992], [2.556, 7.418, 8.513], [1.516, 1.95, 11.674], [2.254, 6.606, 14.358], [2.048, 0.667, 7.686], [3.734, 3.728, 5.753], [1.373, 9.659, 9.582], [0.396, 8.59, 7.469], [4.088, 7.032, 8.163], [5.14, 9.681, 6.634], [4.251, 5.845, 7.076], [2.884, 2.328, 12.42], [5.877, 3.059, 17.003], [0.779, 4.043, 15.56], [0.384, 7.373, 9.962], [6.007, 0.331, 11.429], [7.866, 5.01, 7.364], [4.957, 4.532, 6.437], [5.914, 10.472, 7.836], [8.092, 10.498, 9.325], [1.022, 4.642, 8.327], [4.654, 8.32, 7.373], [7.818, 1.349, 13.066], [6.157, 8.77, 9.776], [7.579, 8.41, 7.665], [7.849, 2.363, 8.103], [0.62, 9.923, 13.374], [9.134, 9.117, 5.592], [0.884, 0.717, 12.415], [1.551, 3.405, 7.415], [7.016, 4.342, 9.698], [1.189, 8.236, 8.817], [4.138, 9.34, 15.773], [0.816, 7.253, 11.576], [4.622, 8.607, 11.945], [7.139, 3.821, 8.183], [4.069, 4.764, 11.493], [9.204, 5.132, 5.221], [3.213, 5.748, 10.471], [6.347, 9.361, 5.559], [3.873, 10.435, 5.961], [2.215, 4.973, 9.425], [8.673, 1.055, 14.451], [7.524, 7.031, 5.478], [7.457, 4.38, 13.66], [10.211, 1.066, 8.442], [2.306, 0.413, 6.103], [1.71, 1.694, 10.094], [7.704, 5.474, 5.815], [7.001, 9.549, 8.659], [0.225, 5.644, 5.608], [2.143, 3.384, 5.873], [7.676, 8.526, 6.039], [5.615, 3.677, 7.654], [6.231, 4.824, 5.409], [2.024, 1.841, 5.37], [4.491, 6.404, 9.629], [9.033, 2.186, 10.445], [0.423, 7.21, 5.152], [0.58, 5.734, 7.202], [1.295, 9.807, 5.437], [1.266, 4.502, 5.044], [0.193, 8.676, 5.877], [5.953, 9.205, 11.324], [9.793, 3.592, 10.67], [8.766, 1.425, 9.049], [8.861, 4.551, 11.527], [7.168, 8.137, 13.567], [5.751, 2.855, 12.001], [6.273, 1.376, 12.625], [9.288, 7.424, 21.891], [4.002, 5.927, 20.019], [7.539, 10.177, 23.664], [5.792, 8.888, 23.284], [4.078, 0.518, 19.908], [2.293, 4.904, 21.701], [4.661, 6.369, 15.61], [4.043, 2.494, 23.723], [7.345, 7.624, 16.458], [5.854, 0.629, 17.83], [3.869, 1.308, 16.136], [9.295, 3.646, 23.289], [0.54, 1.06, 22.19], [5.797, 4.896, 21.704], [0.544, 2.494, 23.718], [9.433, 2.436, 14.812], [2.332, 1.139, 18.128], [0.854, 1.074, 15.978], [9.29, 8.889, 23.283], [7.453, 2.111, 17.952], [4.036, 10.179, 23.658], [7.54, 7.737, 23.711], [6.293, 6.739, 13.495], [2.105, 9.079, 17.855], [8.878, 5.688, 15.526], [7.61, 0.799, 15.678], [7.54, 6.305, 22.184], [5.58, 0.258, 15.608], [0.635, 3.645, 18.599], [6.164, 5.603, 17.9], [4.112, 2.099, 18.054], [7.869, 9.092, 19.165], [2.079, 10.278, 19.538], [4.038, 7.739, 23.71], [4.041, 4.934, 23.656], [2.368, 10.406, 16.283], [0.632, 7.522, 18.237], [0.536, 10.18, 23.655], [4.039, 6.308, 22.184], [7.106, 7.367, 18.449], [7.516, 0.928, 20.026], [7.545, 2.492, 23.725], [4.041, 1.06, 22.196], [0.542, 4.935, 23.652], [0.034, 2.6, 16.837], [5.794, 10.147, 21.706], [2.291, 7.427, 21.886], [5.795, 3.643, 23.291], [2.294, 2.175, 21.902], [4.207, 3.326, 19.715], [5.79, 7.421, 21.894], [5.42, 8.321, 18.932], [2.288, 10.15, 21.7], [9.293, 4.9, 21.701], [2.294, 3.646, 23.287], [5.794, 2.172, 21.909], [5.66, 4.715, 19.653], [7.276, 3.432, 19.469], [9.291, 2.175, 21.905], [7.542, 1.058, 22.197], [0.559, 0.955, 20.131], [7.38, 6.112, 20.095], [5.282, 1.236, 13.877], [2.29, 8.891, 23.28], [6.246, 9.22, 14.322], [5.922, 10.045, 19.59], [0.54, 6.31, 22.179], [7.545, 4.933, 23.659], [9.285, 10.15, 21.704], [2.391, 4.822, 19.343], [9.328, 10.414, 19.586], [0.541, 7.739, 23.706], [9.81, 4.54, 13.83], [9.266, 4.718, 19.322], [8.962, 7.429, 15.785], [6.466, 5.066, 15.682], [8.664, 7.905, 14.108], [1.889, 9.643, 14.356], [7.311, 8.564, 11.998], [3.913, 7.962, 14.021], [10.423, 8.097, 16.404], [0.704, 6.05, 19.973], [3.108, 3.799, 17.601], [2.773, 5.11, 15.813], [9.705, 10.335, 14.09], [4.184, 3.395, 12.697], [9.22, 6.675, 18.233], [0.31, 8.982, 19.585], [0.101, 6.12, 12.418], [8.692, 3.55, 17.243], [2.428, 6.819, 11.397], [4.412, 4.107, 14.22], [2.063, 6.165, 17.807], [0.614, 8.675, 12.324], [6.716, 5.124, 11.702], [9.304, 1.147, 17.989]]}, "run_times": ["melt and quench of 2 cells with the learned potential PET-MAD, 64 runs (168 atoms): 3,576 to 6,918 s each on 4 vCPUs (AMD EPYC, Intel Xeon).", "r²SCAN relaxation, 127 runs (168 atoms): 183 to 1,219 s each on 16 vCPUs (AMD EPYC, Intel Xeon).", "HSE06 single point, 4 runs (168 atoms): 518 to 1,259 s each on 16 vCPUs (AMD EPYC, Intel Xeon)."]}